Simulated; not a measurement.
{"formula": "Ge0.733Y0.267Te", "space_group": "Fm-3m", "property": "random alloy", "of": {"alloy": "Ge1-xYxTe", "x": 0.267}, "method": {"name": "r²SCAN+rVV10 on a special quasirandom cell of 60 atoms, at 0 K and without the entropy of mixing; the gap is HSE06's without spin–orbit coupling, from that cell's highest filled level to its lowest empty one", "program": "The DFT code, and icet 4.0 for the arrangement", "known_error": "In our tests on 27 semiconductors to which it gave under 1 eV, HSE06 missed the measured gap by 0.2 eV on average."}, "notes": ["The gap is that of one small arrangement, whose outermost levels may lie on a few atoms, so it can differ in a larger cell.", "Ge and Y differ by an odd number of valence electrons. The cell has no spin and no defect to compensate that, where a real alloy may trap or compensate its carriers.", "Neither end member was found to have moments, and the cell was calculated without spin.", "Spin–orbit coupling is left out, which may narrow the gap.", "The distances are means over each shared site's 6 nearest atoms in the structure that is given, and leave out any bond that the cell has formed since."], "caution": "Some of these results are doubtful; see the notes after them.", "structure": {"cell": {"a": 6.137}, "sites": [[{"Ge": 0.733, "Y": 0.267}, "4a", 0, 0, 0], ["Te", "4b", 0.5, 0.5, 0.5]], "relaxed_in": "r²SCAN+rVV10", "starting_structure": "one between the relaxed GeTe and YTe, both begun in the structure of GeTe, which is a calculated one from the Materials Project"}, "values": {"band_gap_eV": 0.2, "mixing_energy_meV_per_atom": -15.7, "interaction_parameter_eV_per_shared_site": -0.161, "formation_energy_eV_per_atom": -0.442, "density_g_per_cm3": 5.88, "volume_Å3_per_atom": 28.88, "volume_above_vegards_law_percent": 7.2, "mean_lengths_of_the_given_structures_bonds_Å": {"Ge–Te": 3.11, "Y–Te": 3.1}}, "ground_state": {"method": "r²SCAN+rVV10", "program": "dft", "energy_above_hull_meV_per_atom": 161}, "notes_on_the_results": {"notes": ["The cell didn't keep the structure that is given, since its atoms moved up to 1.3 Å from their sites, so its values are those of a distorted form.", "By a learned potential, GeTe would distort in this structure and gain 24 meV per atom. Its energy and volume leave that out, while the alloy's cell was free to distort, so the mixing energy may be too low, and the departure from Vegard's law may be the distortion's.", "By a learned potential, YTe would distort in this structure and gain 7 meV per atom. Its energy and volume leave that out, while the alloy's cell was free to distort, so the mixing energy may be too low, and the departure from Vegard's law may be the distortion's.", "Among measured and predicted phases the hull is of GeTe (R-3m), Y2Te3 (Fddd) and Ge, and lies 177 meV per atom below the end members in this structure, from which the mixing energy is taken.", "The mixing energy takes the end members on their usual meshes, and would be −14.3 meV per atom with them on the cell's own k-points. In our tests on small cells of metals, the k-points left errors of up to 4 meV per atom in the mixing energy.", "The structure is the supercell's average, in GeTe's symmetry, and the atoms lie up to 1.27 Å from its sites. A learned potential took the relaxation's first steps, and DFT finished it.", "The formation energy is relative to diamond Ge, hcp Y (ferromagnetic in r²SCAN+rVV10, unlike the real metal; the moments lower that metal by about 40 meV per Y atom) and trigonal Te."]}, "run_times": {"this_property": ["r²SCAN+rVV10 single point, 3 runs (2 atoms): from 3 s (6×6×6 k-mesh, spin-polarised) to 5 s (6×6×6 k-mesh) on 4 vCPUs (AMD EPYC), summing to 11 s.", "r²SCAN+rVV10 relaxation (2 atoms, 7×7×7 k-mesh, 4 steps): 3 s on 4 vCPUs (AMD EPYC).", "r²SCAN+rVV10 single point with band energies, 6 runs (2 atoms, 432 k-points): from 2 s (bands at 34 k-points) to 4 s (bands at 3 k-points) on 4 vCPUs (AMD EPYC), summing to 16 s.", "r²SCAN+rVV10+SOC single point with band energies (2 atoms, 6×6×6 k-mesh, bands at 9 k-points): 6 s on 4 vCPUs (AMD EPYC).", "r²SCAN+rVV10+SOC single point with density of states (2 atoms, 14×14×14 k-mesh): 12 s on 16 vCPUs (AMD EPYC).", "The learned potential PET-MAD, first guess at the structure, which DFT may not use (2 atoms): 7 s on 4 vCPUs (AMD EPYC).", "r²SCAN+rVV10 single point, 7 runs (2 atoms): from 3 s (1,024 k-points, light settings) to 19 s (1,920 k-points) on 4 vCPUs (Intel Xeon), summing to 61 s.", "r²SCAN+rVV10 single point (60 atoms, 4×4×4 k-mesh): 4.5 min on 16 vCPUs (Intel Xeon).", "r²SCAN+rVV10 relaxation, 5 runs (2 atoms): from 3 s (9×9×9 k-mesh, 2 steps) to 9 s (7×7×7 k-mesh, spin-polarised, 8 steps) on 4 vCPUs (Intel Xeon), summing to 34 s.", "r²SCAN+rVV10 relaxation (60 atoms, 3×3×3 k-mesh, 8 steps): 5.2 min on 16 vCPUs (Intel Xeon).", "r²SCAN+rVV10 single point with band energies (2 atoms, 9×9×9 k-mesh, bands at 132 k-points): 5 s on 4 vCPUs (Intel Xeon).", "r²SCAN+rVV10 single point with band energies, 2 runs (60 atoms, 36 k-points): 6.5 min (bands at 51 k-points) and 8.9 min (bands at 124 k-points) on 16 vCPUs (Intel Xeon).", "The learned potential PET-MAD, relaxations of the shaken end members, with the choice of their supercell (60 atoms): 78 s on 4 vCPUs (AMD EPYC).", "icet and the learned potential PET-MAD, search for a special quasirandom structure, and its relaxation to start DFT from (60 atoms): 40 s on 4 vCPUs (AMD EPYC).", "r²SCAN+rVV10 relaxation, unconverged, 3 runs (60 atoms, 3×3×3 k-mesh, 6 steps): 3.5 to 9.6 min each on 16 vCPUs, summing to 19 min.", "HSE06 single point with band energies (60 atoms, 8 k-points, bands at 2 k-points): 6.1 min on 32 vCPUs (Intel Xeon).", "Together these used 15 vCPU-hours.", "Of these, the runs added for a random alloy's supercell (methods run: r²SCAN+rVV10, a learned potential, HSE06) used 15 vCPU-hours.", "A calculation may also rest on runs that weren't added for it.", "Its runs, timed or not, include those on its pure end members."]}}